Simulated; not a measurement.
{"formula": "Ti8Sn2Bi", "space_group": "C2/m", "property": "orbital make-up of the electronic states", "method": {"name": "r²SCAN, with Löwdin's projections of the states", "program": "our DFT code", "known_error": "In our tests on 61 crystals, our DFT code and VASP agreed within 0.05 eV on a centre and 1 point on a share nine times in ten, but another choice of orbitals often changes a share by 10 to 60% of itself, and typically moves a centre by 0.1 eV, or by 0.3 for an early metal's d and 0.7 for a metal's p."}, "notes": ["Our DFT code projects the states on free atoms' orbitals, made orthogonal by Löwdin's method, and our own script averages over energy, so counts and shares are approximate.", "A shell's centre is the mean energy of the middle 80% of its filled states, over all its element's atoms, and its marks are the means around their 10% and 90% points. Its count includes its share of the bonds, so a formally empty shell has one too.", "Energies are from the Fermi level, and states are counted down to −17 eV. A shell may have gaps between its marks, so its centre is a mean and needn't be a level. Weight in a distant band can pull a mark far out, and the centre too.", "Densities of states are of both spins, and are converged to about 5%, except beside narrow peaks and in dips. Those at the Fermi level are averaged over about 0.1 eV, so beside a steep edge they take in its tail.", "The rest of the states lies in shells that aren't named, such as most elements' outer s, or in no orbital, as between the atoms. Most metals' empty p shells aren't projected on, so their neighbours' counts and shares take in part of that weight.", "These states are calculated without spin–orbit coupling, which would split Bi 6p and Sn 5p.", "The remaining notes are on the crystal's structure and ground state.", "r²SCAN can give a metal moments that are too large, or that the real one lacks, and can choose the wrong order."], "structure": {"cell": {"a": 14.122, "b": 4.642, "c": 7.171, "beta": 119.08}, "sites": [["Ti", "4i", 0.0896, 0, 0.4527], ["Ti", "4i", 0.1823, 0, 0.8984], ["Ti", "4i", 0.3506, 0, 0.8033], ["Ti", "4i", 0.4691, 0, 0.2652], ["Sn", "4i", 0.294, 0, 0.3541], ["Bi", "2a", 0, 0, 0]], "relaxed_in": "r²SCAN", "starting_structure": "a calculated one from the Alexandria database"}, "values": {"filled_shells": {"Ti 3d": {"electrons_per_atom": 3.0, "centre_eV": -1.32, "lower_mark_eV": -3.5, "upper_mark_eV": -0.3}, "Sn 5s": {"electrons_per_atom": 1.4, "centre_eV": -8.19, "lower_mark_eV": -9.1, "upper_mark_eV": -5.1}, "Sn 5p": {"electrons_per_atom": 3.2, "centre_eV": -3.05, "lower_mark_eV": -4.9, "upper_mark_eV": -1.2}, "Bi 6s": {"electrons_per_atom": 1.6, "centre_eV": -12.16, "lower_mark_eV": -12.3, "upper_mark_eV": -9.6}, "Bi 6p": {"electrons_per_atom": 3.7, "centre_eV": -3.96, "lower_mark_eV": -5.3, "upper_mark_eV": -1.9}}, "states_at_the_fermi_level_per_eV_per_atom": 0.69, "mean_states_per_eV_per_atom_in_ranges_from_the_fermi_level": {"−1.5 to 0 eV": 1.15, "−0.3 to 0 eV": 0.76, "0 to 0.3 eV": 0.69, "0 to 1.5 eV": 0.99}, "shares_at_the_fermi_level_percent": {"Ti 3d": 88, "Sn 5p": 4, "Bi 6p": 1, "the rest": 7}, "states_at_the_fermi_level_per_eV_per_atom_of_its_element": {"Ti 3d": 0.83, "Sn 5s": 0.008, "Sn 5p": 0.14, "Bi 6s": 0.009, "Bi 6p": 0.055}}, "ground_state": {"method": "r²SCAN", "program": "our DFT code", "energy_above_hull_meV_per_atom": 64, "magnetic_order": "antiferromagnetic"}, "notes_on_the_results": {"notes": ["Within 1.5 eV of the Fermi level the density of states, per eV and atom and averaged over about 0.1 eV, is highest (1.72) at −0.90 eV. It stays above half of that from −1.58 to −0.53 eV, which reaches beyond those 1.5 eV. Within 1.5 eV of the Fermi level it is lowest (0.54) at −0.35 eV."]}, "run_times": {"this_property": ["Our DFT code, r²SCAN single point with density of states (22 atoms, 120 k-points, 756-point k-mesh for the density of states, spin-polarised): 4.6 min on 16 vCPUs (AMD EPYC)."]}}